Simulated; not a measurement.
{"formula": "YSc2Mg8", "space_group": "C2/m", "property": "electric field gradients and quadrupole couplings", "method": {"name": "r²SCAN", "program": "dft", "known_error": "In our tests on 74 crystals, 83 quadrupole couplings of various elements lay typically 10% from the measured ones, and within 25% four times in five, though small ones can be far off."}, "notes": ["The gradients are for atoms at rest. Vzz is the tensor's principal value of largest size. A coupling is the size of eQVzz/h, for the isotope's tabulated quadrupole moment Q (Stone, IAEA, INDC(NDS)-0833, 2021). A site's number counts its element's sites in the structure's order."], "caution": "Some of these results are doubtful; see the notes after them.", "values": {"sites": {"Y": {"Vzz_1e21_V_per_m2": -3.1, "asymmetry": 0.75}, "Sc": {"Vzz_1e21_V_per_m2": 0.42, "asymmetry": 0.72, "Vzz_axis": "towards a neighbouring Mg", "isotope": "45Sc", "quadrupole_coupling_size_MHz": 2.23, "highest_NQR_line_MHz": 0.452}, "Mg1": {"Vzz_1e21_V_per_m2": 0.15, "asymmetry": 0.59, "isotope": "25Mg", "quadrupole_coupling_size_MHz": 0.745, "highest_NQR_line_MHz": 0.211}, "Mg2": {"Vzz_1e21_V_per_m2": 0.85, "asymmetry": 0.72, "isotope": "25Mg", "quadrupole_coupling_size_MHz": 4.09, "highest_NQR_line_MHz": 1.13}, "Mg3": {"Vzz_1e21_V_per_m2": 0.75, "asymmetry": 0.09, "isotope": "25Mg", "quadrupole_coupling_size_MHz": 3.63, "highest_NQR_line_MHz": 1.09}, "Mg4": {"Vzz_1e21_V_per_m2": -0.32, "asymmetry": 0.99, "isotope": "25Mg", "quadrupole_coupling_size_MHz": 1.56, "highest_NQR_line_MHz": 0.413}}}, "structure": {"cell": {"a": 14.943, "b": 5.122, "c": 7.829, "beta": 119.15}, "sites": [["Y", "2a", 0, 0, 0], ["Sc", "4i", 0.2722, 0, 0.3758], ["Mg", "4i", 0.0928, 0, 0.4696], ["Mg", "4i", 0.1874, 0, 0.9086], ["Mg", "4i", 0.3596, 0, 0.8183], ["Mg", "4i", 0.4604, 0, 0.2733]], "relaxed_in": "r²SCAN", "starting_structure": "a calculated one from the Alexandria database"}, "ground_state": {"method": "r²SCAN", "program": "dft", "energy_above_hull_meV_per_atom": 49, "magnetic_order": "none", "kind_of_order_is_decided_in_this_method": false}, "notes_on_the_results": {"notes": ["At Y, Mg1, Mg2, Mg3 and Mg4, a coarser mesh of k-points may change the gradient by up to a quarter, or by 0.04 × 10²¹ V/m² where it is small.", "Where the asymmetry is near 1, Vzz's sign and axis say little.", "The remaining notes are on the crystal's structure and ground state.", "The magnetic order is undecided, since the lowest states are too close to rank with confidence."]}, "run_times": {"this_property": ["r²SCAN single point with electric field gradients, 2 runs (11 atoms): 10 s (384 k-points) and 17 s (784 k-points) on 16 vCPUs (AMD EPYC)."]}}